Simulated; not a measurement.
{"formula": "BaFe2Si2", "space_group": "I4/mmm", "property": "magnetocrystalline anisotropy and orbital moments", "method": {"name": "r²SCAN with spin–orbit coupling, in the projected form, by second variation, summed by tetrahedra, without the spins' canting", "program": "dft", "known_error": "On 20 ferromagnetic metals in our tests, given their measured structures and orders, it had the measured easy direction for 16 and the anisotropy constant within a factor of two for 10, but another order can reverse its sign. r²SCAN has no unique form for spins that can tilt. On 60 random magnets with small cells, in the DFT code but with smearing, older PAW data and coarser k-meshes, the spin–orbit part in its multicollinear form, which we trust less, differed from the projected form's by a median of 21%, and had the other sign for 6."}, "notes": ["In the calculated order, spins are opposed in all of the Fe–Fe pairs at 2.96 Å and in none at 4.18 Å. The real crystal's pattern can be another.", "The anisotropy is for 0 K, and includes the dipolar energy. We haven't tested the orbital moments against measurements.", "The remaining notes are on the crystal's structure and ground state.", "r²SCAN puts the magnetic metals Cr, Fe and Co too low in energy beside many of their compounds, so one that has been made can seem unstable, most of all where that element is among its competing phases.", "r²SCAN can give a metal moments that are too large, or that the real one lacks, and can choose the wrong order."], "caution": "The crystal's structure or ground state is in some doubt; see the notes after the results.", "values": {"anisotropy_constant_MJ_per_m3": 0.6, "anisotropy_energy_meV_per_magnetic_atom": 0.19, "easy_axis": "c", "direction_is_clear_of_the_k_point_error": true, "orbital_moments_μB": {"spins along c": {"Fe": 0.048}, "spins along a": {"Fe": 0.064}}}, "structure": {"cell": {"a": 4.184, "c": 11.596}, "sites": [["Ba", "2a", 0, 0, 0], ["Fe", "4d", 0, 0.5, 0.25], ["Si", "4e", 0, 0, 0.3341]], "relaxed_in": "r²SCAN", "starting_structure": "a calculated one from the Alexandria database"}, "ground_state": {"method": "r²SCAN", "program": "dft", "energy_above_hull_meV_per_atom": 139, "magnetic_order": "antiferromagnetic"}, "notes_on_the_results": {"notes": ["Spin–orbit coupling is added to the collinear state by second variation. In r²SCAN the spin moments within atomic spheres are Fe ±2.20 μB.", "The easy axis is c. Spins at right angles to it, along a, cost 0.191 meV per magnetic atom more, so K = 0.60 MJ/m³, to within about 0.01 from the k-points and how they are summed.", "In meV per magnetic atom, the energy along a less that along c is made of +0.170 from spin–orbit coupling in second variation with smearing, +0.003 from removing the smearing and +0.017 from the dipolar fields between the atoms (without a sample's shape). Half the change in each element's spin–orbit energy is Ba +0.014, Fe +0.142, Si +0.011. That splits what two elements cause together equally between them, and would add up to the first part if second order were exact.", "Orbital moments are means over a site's atoms, projected on orthogonalised (Löwdin) atomic orbitals, in second variation, and positive where parallel to the atom's spin.", "The dipolar part is summed over the spin density of the run without spin–orbit coupling. It leaves out each atom's field on itself, taking an atom to be all the points that lie nearest to it. With touching spheres as the atoms, it would be +0.015 meV per magnetic atom, in place of +0.017.", "In its projected form, r²SCAN sees the spin density only along the direction that is being tested, so a tilt of the spins away from that direction has no exchange field. Symmetry lets the spins cant when they lie along some of these directions. The projected form leaves out the energy of that canting, which can exceed the whole anisotropy, and reverse its sign.", "The finest k-mesh has 784 points. The directions' energies are summed on it by tetrahedra, which have no smearing but converge more slowly with the k-mesh. The density, the spin and orbital moments and the elements' shares have a Gaussian smearing of 0.1 eV. The PAW data and the cutoff, of 561 eV, are the defaults of the DFT code.", "The remaining notes are on the crystal's structure and ground state.", "In its magnetic order, a distortion shifts atoms by up to 0.02 Å, which is averaged out in the structure that is given."]}, "run_times": {"this_property": ["r²SCAN single point (20 atoms, 98 k-points, spin-polarised): 17 s on 8 vCPUs (Intel Xeon).", "NumPy and SciPy, dipolar sum over the spin density: 6 s on 8 vCPUs (Intel Xeon).", "r²SCAN single point with force-theorem magnetic anisotropy, continued from the converged state, 2 runs (20 atoms, 98 k-points, spin-polarised): 85 s and 3.7 min (784-point k-mesh for the non-self-consistent bands) on 8 vCPUs (Intel Xeon).", "Together these used 44 vCPU-minutes."]}}